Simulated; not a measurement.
{"material": "Ni(111) on LiGaO₂(010) (β-NaFeO₂ structure)", "family": "metal films on oxides and halides", "design": {"metal": "Ni(111)", "substrate": "LiGaO2(010)"}, "interface": "Ni(111) on LiGaO₂(010) (β-NaFeO₂ structure)", "metal_structure": "fcc", "model": "A clean film on a clean face, at 0 K. It is strained to a common cell with at least six of its atoms to a layer, and never to a smaller one or a multiple of that, even where the two lattices match, so it usually meets the face at many different sites. The work of adhesion is the work to part them, or twice the metal's surface energy if that is less. The contact angle follows from it by the Young–Dupré equation.", "method": "r²SCAN+rVV10 with PAW at 450 eV, in the DFT code. The learned potential PET-MAD searched for the face's reconstruction and the film's placing, and DFT relaxed the lowest that it found, with the ceramic's lower half held and the film's outer layers rigid. There is no dipole correction. Each material's crystal and surface energy, and an insulator's band edges, were calculated once beforehand, and aren't among this design's timed runs.", "check_against_measurements": {"summary": "The work of adhesion was compared with published wetting, mostly read at second hand (Harding 1970, Ogino 1973, Li 1992, Gladkikh 2015, and others). Nearly all is of liquid drops, whose works were divided by 0.78, the median ratio of the liquids' measured tensions to the calculated surface energies. On 46 pairs, changes were 0.73 J/m² off, against 0.84 for predicting none, but changes of substrate alone were no better than predicting none, and Fe, Co and Ni on silica came out about 1 J/m² too low. So the least change is supported only for a change of metal. A single contact angle, fitted to all pairs, does better, at 0.60. Pairs that reacted in the laboratory were left out, though some are allowed here, such as Ti on MgO. The angle was not scored, and the height and the barrier are unchecked. Three pairs that were found later, on Y₂O₃ and BaTiO₃, were missed by 0.4 to 0.6 J/m², and leave those figures nearly as they are. Only 16 of the listed crystals were compared, so the rest are unchecked, as are films of Sb, Bi and compounds.", "properties": {"work of adhesion": {"bar": "missed, with an error in a change of 0.73 J/m² where at most 0.45 was allowed, and 73% of signs right where 80% were needed", "least_change_taken_as_resolved": "0.8 J/m²"}}, "failed": {"a work of adhesion's change between two substrates": "an error in a change of 0.68 J/m², against a bar of 0.45 and 0.60 for predicting no change"}}, "warnings": ["The pair was screened for reactions by a potential with no spin, which can miss this metal's."], "work_of_adhesion_J_per_m2": 1.6, "work_to_part_J_per_m2": 1.6, "work_to_part_before_sides_relax_J_per_m2": 2.45, "work_to_part_by_PET_MAD_J_per_m2": 1.37, "given_back_as_sides_relax_J_per_m2": {"film": 0.25, "ceramic": 0.6}, "contact_angle_degrees": 111, "metal_surface_energy_J_per_m2": 2.47, "ceramic_surface_energy_mean_of_both_faces_J_per_m2": 1.57, "first_layer_above_highest_ceramic_atom_angstrom": 1.78, "first_layer_to_nearest_ceramic_atom": {"Ni–O": {"least_angstrom": 1.97, "mean_angstrom": 2.54, "film_atoms": 15, "film_atoms_near_the_least": 7, "near_means_within_angstrom": 0.35}, "Ni–Ga": {"least_angstrom": 2.24, "mean_angstrom": 2.87, "film_atoms": 15, "film_atoms_near_the_least": 7, "near_means_within_angstrom": 0.35}, "Ni–Li": {"least_angstrom": 2.44, "mean_angstrom": 3.06, "film_atoms": 15, "film_atoms_near_the_least": 4, "near_means_within_angstrom": 0.35}}, "in_the_top_angstrom_of_a_cell_of_the_bare_face": "2 O, 1 Li and 1 Ga", "area_angstrom2": 80.4, "film_principal_strains": [0.0584, -0.0269], "angle_as_laid_between_film_shortest_in_plane_bond_and_face_shortest_repeat_degrees": 17.1, "k_mesh": [4, 3, 1], "electron_barrier_with_HSE06_edges_eV": 1.69, "ceramic_HSE06_gap_on_its_mesh_eV": 5.12, "barrier_range_over_the_middle_atoms_eV": 0.19, "barrier_definition": "The bulk's HSE06 conduction edge, lined up on the electrostatic potential at the slab's middle atoms, less the slab's r²SCAN+rVV10 Fermi level. The range is the span of those atoms' line-ups. That span is between single sites of a thin, relaxed slab, and isn't the mean's error. In 173 test designs the innermost atoms alone moved the mean by at most about 0.25 eV.", "bulk_HSE06_and_r2SCAN_edges_seconds_on_16_CPUs": 58, "crystals": ["LiGaO₂ is indexed in Pna21, with a = 5.373 Å, b = 6.331 Å, c = 4.986 Å, as DFT relaxed it. It started from the Crystallography Open Database's entry 1526802, which PET-MAD relaxed first."], "structure_relaxed_by_PET_MAD": {"cell_angstrom": [[4.986, 5.373, 0.0], [-9.973, 5.373, 0.0], [0.0, 0.0, 30.146]], "elements": ["O", "O", "O", "Ga", "Ga", "Ga", "Li", "Li", "Li", "O", "O", "O", "O", "O", "O", "Li", "Li", "Li", "Ga", "Ga", "Ga", "O", "O", "O", "O", "O", "O", "Ga", "Ga", "Ga", "Li", "Li", "Li", "O", "O", "O", "O", "O", "O", "Li", "Li", "Li", "Ga", "Ga", "Ga", "O", "O", "O", "O", "O", "O", "Ga", "Ga", "Ga", "Li", "Li", "Li", "O", "O", "O", "O", "O", "O", "Li", "Li", "Li", "Ga", "Ga", "Ga", "O", "O", "O", "O", "O", "O", "Ga", "Ga", "Ga", "Li", "Li", "Li", "O", "O", "O", "O", "O", "O", "Li", "Li", "Li", "Ga", "Ga", "Ga", "O", "O", "O", "Ni", "Ni", "Ni", "Ni", "Ni", "Ni", "Ni", "Ni", "Ni", "Ni", "Ni", "Ni", "Ni", "Ni", "Ni", "Ni", "Ni", "Ni", "Ni", "Ni", "Ni", "Ni", "Ni", "Ni", "Ni", "Ni", "Ni", "Ni", "Ni", "Ni", "Ni", "Ni", "Ni", "Ni", "Ni", "Ni", "Ni", "Ni", "Ni", "Ni", "Ni", "Ni", "Ni", "Ni", "Ni", "Ni", "Ni", "Ni", "Ni", "Ni", "Ni", "Ni", "Ni", "Ni", "Ni", "Ni", "Ni", "Ni", "Ni", "Ni"], "positions_angstrom": [[-4.338, 10.361, 5.5], [0.648, 4.988, 5.5], [-4.338, 4.988, 5.5], [-5.042, 8.826, 5.855], [-0.056, 3.453, 5.855], [-5.042, 3.453, 5.855], [-7.501, 4.929, 5.558], [2.472, 4.929, 5.558], [-2.515, 4.929, 5.558], [-1.803, 8.482, 5.654], [-6.789, 8.482, 5.654], [-1.803, 3.11, 5.654], [-4.309, 7.698, 7.083], [0.677, 2.325, 7.083], [-4.309, 2.325, 7.083], [-4.926, 5.898, 7.061], [0.06, 0.525, 7.061], [0.06, 5.898, 7.061], [-2.461, 7.609, 7.132], [-7.447, 7.609, 7.132], [-2.461, 2.236, 7.132], [-1.905, 5.863, 7.204], [-6.891, 5.863, 7.204], [3.082, 5.863, 7.204], [-1.908, 8.547, 8.642], [-6.894, 8.547, 8.642], [-1.908, 3.174, 8.642], [-7.452, 4.931, 8.702], [2.52, 4.931, 8.702], [-2.466, 4.931, 8.702], [-4.935, 8.505, 8.771], [0.051, 3.132, 8.771], [-4.935, 3.132, 8.771], [-4.318, 10.375, 8.779], [0.669, 5.002, 8.779], [-4.318, 5.002, 8.779], [-1.822, 5.753, 10.229], [-6.808, 5.753, 10.229], [3.165, 5.753, 10.229], [-2.443, 7.621, 10.294], [-7.429, 7.621, 10.294], [-2.443, 2.248, 10.294], [-4.957, 5.82, 10.305], [0.029, 0.447, 10.305], [0.029, 5.82, 10.305], [-4.407, 7.576, 10.372], [0.58, 2.203, 10.372], [0.58, 7.576, 10.372], [-4.421, 10.269, 11.83], [0.579, 4.895, 11.822], [-4.416, 4.896, 11.824], [-4.951, 8.504, 11.883], [0.034, 3.135, 11.876], [-4.949, 3.132, 11.883], [-7.433, 4.928, 11.882], [2.55, 4.932, 11.883], [-2.448, 4.934, 11.874], [-1.816, 8.438, 11.953], [-6.805, 8.434, 11.956], [-1.819, 3.068, 11.958], [-4.318, 7.688, 13.423], [0.662, 2.315, 13.412], [0.679, 7.687, 13.423], [-4.944, 5.805, 13.49], [0.05, 0.436, 13.511], [0.051, 5.827, 13.466], [-2.468, 7.612, 13.46], [-7.462, 7.598, 13.454], [-2.458, 2.245, 13.469], [-1.908, 5.856, 13.541], [-6.926, 5.841, 13.58], [3.065, 5.857, 13.587], [-1.89, 8.543, 14.959], [-6.918, 8.53, 14.963], [-1.887, 3.179, 14.98], [-7.463, 4.903, 15.08], [2.503, 4.897, 15.059], [-2.428, 4.934, 15.048], [-4.973, 8.486, 15.15], [0.061, 3.139, 15.108], [-4.926, 3.111, 15.131], [-9.306, 4.989, 15.244], [0.654, 5.04, 15.182], [-4.272, 4.922, 15.14], [-1.814, 5.913, 16.515], [-6.722, 5.71, 16.576], [3.132, 5.676, 16.626], [-2.55, 7.664, 16.468], [-7.462, 7.523, 16.467], [-2.344, 2.206, 16.508], [-4.825, 5.707, 16.699], [0.073, 0.398, 16.824], [0.061, 5.815, 16.741], [-4.403, 7.514, 16.717], [0.594, 2.226, 16.725], [0.643, 7.626, 16.997], [-5.205, 9.624, 18.767], [-3.57, 11.386, 18.831], [-5.965, 12.132, 18.878], [-8.328, 12.807, 18.705], [-10.555, 13.53, 18.542], [-2.883, 8.947, 18.796], [-1.88, 13.224, 18.876], [-4.243, 13.777, 18.453], [-6.574, 14.548, 18.792], [-8.92, 15.343, 18.709], [-1.317, 10.707, 18.578], [-7.519, 10.324, 18.459], [-9.85, 10.877, 18.95], [-7.153, 16.945, 18.558], [0.49, 12.603, 18.61], [-4.329, 8.444, 20.701], [-2.664, 10.266, 20.723], [-4.998, 10.982, 20.736], [-7.404, 11.673, 20.664], [-9.694, 12.429, 20.714], [-11.976, 13.072, 20.592], [-0.976, 12.017, 20.683], [-3.328, 12.78, 20.709], [-5.663, 13.495, 20.722], [-8.016, 14.182, 20.687], [-10.364, 14.91, 20.605], [-6.636, 9.232, 20.7], [-3.931, 15.143, 20.657], [-6.35, 15.974, 20.738], [-8.655, 16.7, 20.65], [-3.432, 7.35, 22.644], [-1.77, 9.141, 22.644], [-4.097, 9.857, 22.644], [-6.424, 10.574, 22.644], [-8.751, 11.29, 22.644], [-11.078, 12.006, 22.644], [-0.108, 10.932, 22.644], [-2.435, 11.648, 22.644], [-4.762, 12.365, 22.644], [-7.088, 13.081, 22.644], [-9.415, 13.797, 22.644], [-0.772, 13.439, 22.644], [-3.099, 14.156, 22.644], [-5.426, 14.872, 22.644], [-7.753, 15.588, 22.644], [-5.426, 9.499, 24.646], [-3.764, 11.29, 24.646], [-6.091, 12.006, 24.646], [-8.418, 12.723, 24.646], [-10.745, 13.439, 24.646], [-3.099, 8.783, 24.646], [-2.102, 13.081, 24.646], [-4.429, 13.797, 24.646], [-6.756, 14.514, 24.646], [-9.083, 15.23, 24.646], [-1.437, 10.574, 24.646], [-7.753, 10.215, 24.646], [-10.08, 10.932, 24.646], [-7.421, 17.021, 24.646], [0.225, 12.365, 24.646]]}, "structure_relaxed_by_DFT": {"cell_angstrom": [[4.986, 5.373, 0.0], [-9.973, 5.373, 0.0], [0.0, 0.0, 30.146]], "elements": ["O", "O", "O", "Ga", "Ga", "Ga", "Li", "Li", "Li", "O", "O", "O", "O", "O", "O", "Li", "Li", "Li", "Ga", "Ga", "Ga", "O", "O", "O", "O", "O", "O", "Ga", "Ga", "Ga", "Li", "Li", "Li", "O", "O", "O", "O", "O", "O", "Li", "Li", "Li", "Ga", "Ga", "Ga", "O", "O", "O", "O", "O", "O", "Ga", "Ga", "Ga", "Li", "Li", "Li", "O", "O", "O", "O", "O", "O", "Li", "Li", "Li", "Ga", "Ga", "Ga", "O", "O", "O", "O", "O", "O", "Ga", "Ga", "Ga", "Li", "Li", "Li", "O", "O", "O", "O", "O", "O", "Li", "Li", "Li", "Ga", "Ga", "Ga", "O", "O", "O", "Ni", "Ni", "Ni", "Ni", "Ni", "Ni", "Ni", "Ni", "Ni", "Ni", "Ni", "Ni", "Ni", "Ni", "Ni", "Ni", "Ni", "Ni", "Ni", "Ni", "Ni", "Ni", "Ni", "Ni", "Ni", "Ni", "Ni", "Ni", "Ni", "Ni", "Ni", "Ni", "Ni", "Ni", "Ni", "Ni", "Ni", "Ni", "Ni", "Ni", "Ni", "Ni", "Ni", "Ni", "Ni", "Ni", "Ni", "Ni", "Ni", "Ni", "Ni", "Ni", "Ni", "Ni", "Ni", "Ni", "Ni", "Ni", "Ni", "Ni"], "positions_angstrom": [[-4.338, 10.361, 5.5], [0.648, 4.988, 5.5], [-4.338, 4.988, 5.5], [-5.042, 8.826, 5.855], [-0.056, 3.453, 5.855], [-5.042, 3.453, 5.855], [-7.501, 4.929, 5.558], [2.472, 4.929, 5.558], [-2.515, 4.929, 5.558], [-1.803, 8.482, 5.654], [-6.789, 8.482, 5.654], [-1.803, 3.11, 5.654], [-4.309, 7.698, 7.083], [0.677, 2.325, 7.083], [-4.309, 2.325, 7.083], [-4.926, 5.898, 7.061], [0.06, 0.525, 7.061], [0.06, 5.898, 7.061], [-2.461, 7.609, 7.132], [-7.447, 7.609, 7.132], [-2.461, 2.236, 7.132], [-1.905, 5.863, 7.204], [-6.891, 5.863, 7.204], [3.082, 5.863, 7.204], [-1.908, 8.547, 8.642], [-6.894, 8.547, 8.642], [-1.908, 3.174, 8.642], [-7.452, 4.931, 8.702], [2.52, 4.931, 8.702], [-2.466, 4.931, 8.702], [-4.935, 8.505, 8.771], [0.051, 3.132, 8.771], [-4.935, 3.132, 8.771], [-4.318, 10.375, 8.779], [0.669, 5.002, 8.779], [-4.318, 5.002, 8.779], [-1.822, 5.753, 10.229], [-6.808, 5.753, 10.229], [3.165, 5.753, 10.229], [-2.443, 7.621, 10.294], [-7.429, 7.621, 10.294], [-2.443, 2.248, 10.294], [-4.957, 5.82, 10.305], [0.029, 0.447, 10.305], [0.029, 5.82, 10.305], [-4.407, 7.576, 10.372], [0.58, 2.203, 10.372], [0.58, 7.576, 10.372], [-4.413, 10.261, 11.815], [0.583, 4.887, 11.809], [-4.411, 4.888, 11.811], [-4.956, 8.502, 11.883], [0.027, 3.133, 11.876], [-4.955, 3.13, 11.885], [-7.432, 4.921, 11.879], [2.546, 4.925, 11.875], [-2.45, 4.927, 11.87], [-1.82, 8.433, 11.937], [-6.808, 8.428, 11.94], [-1.824, 3.062, 11.94], [-4.318, 7.67, 13.404], [0.661, 2.296, 13.394], [0.676, 7.671, 13.406], [-4.942, 5.793, 13.479], [0.047, 0.422, 13.498], [0.044, 5.812, 13.457], [-2.468, 7.596, 13.444], [-7.464, 7.58, 13.436], [-2.462, 2.228, 13.45], [-1.91, 5.844, 13.511], [-6.916, 5.83, 13.55], [3.068, 5.842, 13.546], [-1.881, 8.533, 14.929], [-6.919, 8.513, 14.937], [-1.884, 3.165, 14.947], [-7.457, 4.891, 15.054], [2.494, 4.881, 15.017], [-2.428, 4.92, 15.025], [-4.968, 8.455, 15.136], [0.058, 3.099, 15.109], [-4.92, 3.086, 15.14], [-9.303, 4.955, 15.176], [0.648, 5.003, 15.13], [-4.274, 4.913, 15.103], [-1.806, 5.893, 16.479], [-6.724, 5.719, 16.537], [3.125, 5.688, 16.557], [-2.531, 7.639, 16.424], [-7.482, 7.509, 16.429], [-2.388, 2.192, 16.451], [-4.823, 5.703, 16.668], [0.061, 0.327, 16.768], [0.076, 5.787, 16.705], [-4.378, 7.502, 16.687], [0.586, 2.152, 16.705], [0.646, 7.6, 16.911], [-5.219, 9.63, 18.774], [-3.59, 11.404, 18.808], [-5.959, 12.148, 18.826], [-8.331, 12.82, 18.688], [-10.573, 13.506, 18.545], [-2.913, 8.913, 18.77], [-1.9, 13.237, 18.838], [-4.248, 13.838, 18.431], [-6.597, 14.574, 18.774], [-8.94, 15.335, 18.71], [-1.335, 10.676, 18.573], [-7.542, 10.339, 18.436], [-9.857, 10.872, 18.929], [-7.178, 16.971, 18.57], [0.436, 12.565, 18.624], [-4.331, 8.456, 20.711], [-2.676, 10.263, 20.71], [-5.002, 11.009, 20.729], [-7.373, 11.7, 20.658], [-9.686, 12.432, 20.71], [-11.981, 13.108, 20.608], [-1.002, 12.033, 20.664], [-3.328, 12.805, 20.702], [-5.668, 13.507, 20.71], [-8.008, 14.206, 20.684], [-10.344, 14.924, 20.62], [-6.648, 9.234, 20.698], [-3.95, 15.193, 20.694], [-6.343, 16.002, 20.731], [-8.663, 16.712, 20.643], [-3.416, 7.377, 22.662], [-1.754, 9.168, 22.662], [-4.081, 9.884, 22.662], [-6.408, 10.601, 22.662], [-8.735, 11.317, 22.662], [-11.062, 12.034, 22.662], [-0.092, 10.959, 22.662], [-2.419, 11.675, 22.662], [-4.746, 12.392, 22.662], [-7.073, 13.108, 22.662], [-9.4, 13.825, 22.662], [-0.757, 13.466, 22.662], [-3.084, 14.183, 22.662], [-5.411, 14.899, 22.662], [-7.738, 15.616, 22.662], [-5.411, 9.526, 24.663], [-3.749, 11.317, 24.663], [-6.076, 12.034, 24.663], [-8.403, 12.75, 24.663], [-10.73, 13.466, 24.663], [-3.084, 8.81, 24.663], [-2.087, 13.108, 24.663], [-4.414, 13.825, 24.663], [-6.74, 14.541, 24.663], [-9.068, 15.257, 24.663], [-1.422, 10.601, 24.663], [-7.738, 10.243, 24.663], [-10.065, 10.959, 24.663], [-7.405, 17.048, 24.663], [0.24, 12.392, 24.663]]}, "notes_on_the_results": {"warnings": ["The ceramic's top, from which the height is taken, is at its highest O, and 0.22 Å above the bare face's. Of the atoms in its outer 1 Å, 1 of 6 O has risen by 0.23 Å, 3 of 3 Ga have risen by 0.34 to 0.44 Å and 3 of 3 Li have sunk by 0.18 to 0.20 Å. The rest have kept their heights within 0.1 Å."]}, "run_times": ["search of a film's placings with PET-MAD (156 atoms): 155 s on 16 vCPUs (AMD EPYC).", "r²SCAN+rVV10 relaxation of a slab (156 atoms): 917 s on 60 vCPUs (AMD EPYC).", "r²SCAN+rVV10 relaxation of a slab, 4 runs (60 to 96 atoms): 64 to 753 s each on 16 vCPUs (AMD EPYC).", "r²SCAN+rVV10 levels of a slab (156 atoms): 261 s on 60 vCPUs (AMD EPYC)."]}